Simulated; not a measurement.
{"what": "Modifying a surface, as before an etch: added HCl, on bare MgO(100)", "coverage": "1 HCl molecule in the cell, which is 0.7 per nm², or 1/16 for each (1×1) cell of the unreconstructed face", "series": "The coverage changes, through 1, 4, 8, 12 and 16 in the cell.", "method": "Plane-wave PAW DFT in our DFT code, with a smooth cutoff centred on 570 eV, a Γ-centred 2×2 mesh, a dipole correction, and Gaussian smearing of 0.02 eV, extrapolated to zero. Slabs and gases were relaxed in r²SCAN+rVV10. RPBE, rev-vdW-DF2 and HSE06 are single points on the r²SCAN+rVV10 structures and lattice, and of those only rev-vdW-DF2 has dispersion. The cell keeps the untreated lattice, so a modified layer can be strained. Energies have no zero-point, thermal or spin–orbit terms, and none is a barrier. Each slab's energy had a search for lower electronic states, spin-polarised ones included (a lighter one in HSE06). Each gas is the lowest of a few shapes, in each functional's own lowest spin, which needn't be the measured ground state.", "starting_surface": "Mg₄₈O₄₈, over 140.8 Å². The slab was cut from the bulk crystal, with 3 planes, of which the lowest is held. Its back is bare and relaxed.", "search": "Basin hopping with short anneals, on the learned potentials PET-MAD-XS and PET-MAD-S (1.6), which have no spin, tried 4,840 structures, with the added atoms on the surface, in its bonds and beneath it. The lowest structures with other added elements were also tried here, first on a learned potential. The surface's own atoms could move, but none was added or lost. A structure didn't count if a molecule had come off (but for a hydride that hydrogen bonds hold), if two like added atoms had bonded, if one lay among the held atoms, or if it stood over 6 Å above the starting top. DFT calculated 4 of them and relaxed 1, with PET-MAD-S choosing the optimiser's steps. The lowest in this cell needn't be the real surface's form, nor one that it can reach.", "known_errors": "This surface's values haven't been checked against measurements. On elemental metals, r²SCAN+rVV10 overbound 14 measured adatoms by a mean 12% of their bonds (0.41 eV), and RPBE erred by 5%. Against nine measured enthalpies of reactions among main-group gases, the bare electronic energies were off by a mean 2% (0.16 eV) in r²SCAN+rVV10, 8% in RPBE, 5% in rev-vdW-DF2 and 2% in HSE06. Against four of tungsten's fluorides, which also lack spin–orbit coupling, r²SCAN+rVV10 overbound by a mean 7% (0.9 eV). Removal energies haven't been checked against measurements, and aren't etch rates. They can jump by several eV between coverages, with how well the hole heals. Of about 1,600 whose remaining atoms another calculation also reached, a fifth were over 10% lower with the rest in its lowest known form. RPBE's removal energies can be far below the others'. In one test each on Si, TiN and HfO₂, relaxing the slabs in RPBE at its own volume raised them by 1, 5 and 19% (up to 0.65 eV), which closed under a fifth of that difference. A second search, twice as hard and from another seed, ended over 0.05 eV a cell above or below the first in 3 of 78 plain overlayers, and in 33 of 76 rebuilt layers. Those 33 differed by a median 3% of the mean reaction energy (0.04 eV), and four by over 10%. On the same structures and one k-point, VASP differed from our DFT code by a mean 0.7% in both 173 reaction energies (0.01 eV) and 100 removal energies (0.03 eV).", "lowest_structure_in_r²SCAN+rVV10": "The added atoms lie on the surface, and break none of its back bonds. Still whole: 0 of the 1 HCl.", "reaction_energies_eV (negative is downhill)": [{"reaction": "HCl(g) → HCl(surface, split or whole)", "mean_from_the_starting_surface": {"r²SCAN+rVV10": -1.36, "RPBE": -0.81, "rev-vdW-DF2": -1.15, "HSE06": -1.18}, "methods_on_its_sign": "they agree"}], "the_modified_layer": {"about": "All in r²SCAN+rVV10, as means over each group. For the surface's own atoms, two numbers are the values before and after the modification. Bonds are judged by distance. A back bond joins two of the starting surface's atoms, other than H and terminal groups, and counts as broken once it's 25% longer or another atom has gone into it. ICOHP (more negative for a stronger covalent bond, and not a bond energy) and the bond order ICOBI come from our DFT code's own, still provisional projection, and compare only between bonds of the same elements. Bader's charges are left out where their basins are in doubt. Löwdin's depend on the projection, and show only trends. An H on an anion can lie near enough to Mg to count as bonded to it, here and in the removals, which is only a contact.", "added_atoms": [{"atoms": "1 Cl, bonded to 1 Mg", "height_over_those_Å": 2.35, "Bader_charge_e": -0.83, "Löwdin_charge_e": -0.67, "Cl–Mg": {"length_Å": 2.48, "ICOHP_eV": -1.25, "ICOBI": 0.16}}, {"atoms": "1 H, bonded to 1 O", "height_over_those_Å": 0.96, "Bader_charge_e": 0.58, "Löwdin_charge_e": 0.31, "H–O": {"length_Å": 1.009, "ICOHP_eV": -8.71, "ICOBI": 0.67}}], "lowest_and_highest_added_atom_over_the_starting_top_Å": [1.04, 2.5], "mean_distance_to_the_nearest_like_added_atom_Å": {"Cl": 11.87, "H": 11.87}, "the_surface's_atoms": [{"atoms": "1 Mg, bonded to 1 Cl of the added atoms", "rise_Å": 0.19, "Bader_charge_e": [1.74, 1.75], "change_of_Löwdin_charge_e": -0.02, "back_bonds_an_atom": {"before": 5.0, "kept": 5.0}, "kept_back_bonds": {"to": "O", "length_Å": [2.094, 2.171], "ICOHP_eV": [-1.37, -1.19], "ICOBI": [0.161, 0.133]}}, {"atoms": "1 O, bonded to 1 H of the added atoms", "rise_Å": 0.08, "Bader_charge_e": [-1.74, -1.57], "change_of_Löwdin_charge_e": 0.28, "back_bonds_an_atom": {"before": 5.0, "kept": 5.0}, "kept_back_bonds": {"to": "Mg", "length_Å": [2.103, 2.212], "ICOHP_eV": [-1.44, -0.95], "ICOBI": [0.171, 0.1]}}], "broken_back_bonds_in_the_cell": 0}, "levels_eV": {"about": "The edges are the highest filled and lowest empty levels on the mesh, from the vacuum over the top face. The whole slab's are often states of its untreated back, so the upper half's take only levels with a third or more of their weight above about the starting slab's middle, and can jump by 1 eV or more as a level crosses that share. They are a thin slab's, which may be surface states, and aren't the bulk's ionisation energy or electron affinity.", "edges": {"r²SCAN+rVV10": {"before": {"whole_slab": [-5.46, -1.36], "upper_half": [-5.46, -1.36]}, "after": {"whole_slab": [-6.33, -2.16], "upper_half": [-6.33, -1.63]}}, "HSE06": {"before": {"whole_slab": [-6.11, -1.23], "upper_half": [-6.11, -1.23]}, "after": {"whole_slab": [-6.98, -2.05], "upper_half": [-6.98, -1.53]}}}, "rise_of_the_vacuum_level_over_the_held_atoms'_potential": {"r²SCAN+rVV10": 0.88, "RPBE": 0.88, "rev-vdW-DF2": 0.85, "HSE06": 0.92}}, "other_structures": {"others_that_r²SCAN+rVV10_relaxed_to_within_0.01_to_0.2_eV_a_cell": 0}, "structure": {"about": "Relaxed in r²SCAN+rVV10, in Cartesian Å, and without its 32 deepest atoms.", "cell": [[11.866, 0.0, 0.0], [0.0, 11.866, 0.0], [0.0, 0.0, 24.0]], "added": ["Cl 9.37 9.34 8.74", "H 10.23 10.24 7.28"], "others": ["Mg 8.79 8.79 6.39", "O 10.44 10.45 6.32", "O 1.46 10.38 6.24", "O 10.36 1.48 6.24", "O 4.43 4.44 6.24", "O 4.43 1.48 6.24", "O 1.46 4.44 6.24", "O 1.48 1.49 6.24", "O 4.43 7.41 6.23", "O 7.40 4.44 6.23", "O 4.43 10.38 6.23", "O 10.36 4.44 6.23", "O 1.48 7.40 6.23", "O 7.39 1.49 6.23", "O 7.37 7.38 6.23", "Mg 0.04 8.82 6.21", "Mg 8.81 0.05 6.21", "Mg 5.90 8.89 6.21", "Mg 8.88 5.91 6.21", "O 7.39 10.39 6.21", "Mg 5.91 5.92 6.20", "Mg 2.97 11.86 6.20", "Mg 11.85 2.98 6.20", "Mg 2.96 8.89 6.20", "Mg 8.88 2.97 6.20", "Mg 2.95 5.92 6.20", "Mg 5.91 2.96 6.20", "Mg 2.95 2.97 6.20", "O 10.38 7.40 6.20", "Mg 11.84 5.92 6.20", "Mg 5.91 11.86 6.20", "Mg 0.05 0.06 6.20", "O 8.89 8.90 4.15", "O 11.84 8.91 4.14", "O 8.90 11.85 4.14", "O 11.84 11.85 4.14", "Mg 7.40 10.36 4.14", "Mg 10.35 7.41 4.14", "Mg 7.40 7.41 4.13", "Mg 1.47 10.37 4.13", "Mg 10.36 1.48 4.13", "Mg 4.43 7.41 4.12", "O 2.94 11.86 4.12", "Mg 7.40 4.45 4.12", "O 11.85 2.96 4.12", "Mg 1.47 4.44 4.12", "Mg 4.43 1.48 4.12", "O 2.94 8.89 4.12", "O 8.88 2.96 4.12", "O 5.91 8.89 4.12", "Mg 4.43 4.44 4.12", "O 8.88 5.92 4.12", "O 2.95 2.96 4.12", "O 2.95 5.92 4.12", "Mg 4.43 10.37 4.12", "O 5.91 2.96 4.12", "Mg 10.36 4.45 4.12", "O 5.91 5.92 4.12", "O 5.91 11.86 4.12", "Mg 1.47 7.40 4.11", "O 11.85 5.92 4.11", "Mg 7.39 1.48 4.11", "Mg 1.47 1.49 4.11", "Mg 10.35 10.36 4.09"]}, "run_times": ["r²SCAN+rVV10 relaxation of the starting surface in our DFT code, with other functionals' single points (96 atoms): 592 s on 16 vCPUs (AMD EPYC).", "r²SCAN+rVV10 relaxations of a gas in our DFT code, with other functionals' single points (2 atoms): 291 s on 8 vCPUs (AMD EPYC).", "relaxations with the treatment undone, on the learned potential PET-MAD-S (1.6): 15 s on 16 vCPUs (Intel Xeon 6975P-C).", "HSE06 single points in our DFT code, from r²SCAN+rVV10's states, 2 runs (96 to 98 atoms): 1,001 to 1,289 s each on 32 vCPUs (AMD EPYC 9755).", "basin hopping on the learned potentials PET-MAD-XS and PET-MAD-S (1.6), 2 runs (98 atoms): 989 to 1,385 s each on 16 vCPUs (AMD EPYC).", "r²SCAN+rVV10 relaxations of a coverage's candidates in our DFT code, with other functionals' single points (98 atoms): 913 s on 16 vCPUs (Intel Xeon 6975P-C).", "relaxations with a learned potential, and not DFT (98 atoms): 1 s on one shared H100.", "a look for atoms to remove, on the learned potential PET-MAD-S (1.6): 2 s on 16 vCPUs (Intel Xeon)."]}